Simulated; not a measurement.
{"step": "H2O2* → OOH* + H*", "face": "Ir(111)", "about": "Part of a network of reactions for the thermal atomic layer deposition of Ir on itself. The slab was cut from the crystal at rev-vdW-DF2's lattice (a = 3.859 Å), and is 11.1 Å thick, with its lowest 67% of atoms held. In rev-vdW-DF2's tests of this slab with Cl, CO and an adatom, a finer k-mesh than the energies' moved an energy of adsorption by up to 0.02 eV (1.0%), a wider cell (where the site was the same) by 0.05 eV (2.3%), and more held layers by 0.06 eV (2.9%), where the percentages are of those energies' mean size.", "method": "Plane-wave PAW DFT in our DFT code. rev-vdW-DF2 made the structures and vibrations, from starts that learned potentials proposed, and r²SCAN+rVV10, optB88-vdW and RPBE are single points on those structures. optB88-vdW is close kin to rev-vdW-DF2, so their agreement shows little, and RPBE has no dispersion, so it binds large fragments too weakly. A star marks what is adsorbed. Each fragment is alone in its cell on a clean face, where a film that grows is crowded and rough. Energies are electronic, with no zero-point energy unless they say so. The slab is Ir96, with its lowest 64 atoms held, in a cell of 1.03 nm² by 27.5 Å, with a dipole correction. Its k-mesh is 2×2 shifted for structures and 3×3 shifted for energies, which are extrapolated from a Gaussian smearing of 0.2 eV. Each energy had a search for lower electronic states. rev-vdW-DF2's also tested for a magnet, and the other methods have spin only where it found one. Wavenumbers are with the slab held still, so by the reduced mass the stretch of a bond to one of its atoms is too low, by up to about half where that atom is much the lighter. Reactants and products are each at their lowest found, and apart, from runs that aren't among those timed here. Free molecules and solids were relaxed in rev-vdW-DF2 too, in cells and meshes of their own, and each method has one cutoff for them and the slab. Atoms count as bonded within 1.22 times the sum of their covalent radii plus 0.1 Å, and hollows of different stacking aren't told apart.", "search": "The learned potential PET-MAD began 18 scans and 40 guesses with the bonds half made, and refined the lowest, which it also tried at 24 other places. Another learned potential climbed from 32 copies of the lowest tops. DFT tried 2 of the lowest paths, and a lower one may exist. Moves between sites and conformers are taken to be faster than the step. One calculator jumped between all these structures, which is the likely cause of any warning on its trajectory's energy.", "known_errors": ["Against 15 barriers of small molecules on Ru, Rh, Ir and NiAl, derived from measurements (three are those of functionals that match molecular beams, one of them RPBE), the mean absolute error was 0.41 eV (46% of the mean size) in rev-vdW-DF2, 0.50 (55%) in r²SCAN+rVV10, 0.35 (39%) in optB88-vdW and 0.16 (18%) in RPBE. On average rev-vdW-DF2 put the 7 from the gas 0.56 eV (77%) too low, the 5 splittings on the surface 0.29 eV (31%) too low and the 3 recombinations 0.28 eV (22%) too high. In rev-vdW-DF2, 29 differences between them of over 0.2 eV (0.87 on average) were 58% off, and 86% had the right sign. So rev-vdW-DF2 missed our pass mark (0.2 eV and 25%, with differences under 50% off and 85% right in sign). RPBE met it. Trends between faces are barely tested. No measured case had a halogen, a precursor or a large ligand, or was on Mo or a silicide.", "A random 162 steps were searched again on PET-MAD alone, about three times as hard and from another seed. In rev-vdW-DF2 its top was over 0.1 eV lower (about 14% of a typical barrier) in 24, and that much higher in 11. Only 10 of the lower ones were converged saddles that lead to the products, and those were at most 0.5 eV lower.", "As a test of the program alone, VASP made r²SCAN+rVV10 single points on the same structures for 1099 steps of smaller fragments without spin. Its barriers differed from our DFT code's by a mean 0.004 eV (0.6% of their mean size), and by at most 0.03."], "outcome": "The top is a saddle that was converged on DFT's forces, with a negative curvature along its mode. DFT relaxations from its two sides gave the structures before and after it. Those could stop at 0.05 eV/Å, so either may be a shelf and no true minimum.", "top_above_the_reactants_eV": {"rev-vdW-DF2": 0.55, "r²SCAN+rVV10": 0.63, "optB88-vdW": 0.58, "RPBE": 0.63, "range": "0.08 eV, 13% of their mean size (0.08 eV without RPBE)"}, "top_above_the_free_molecule_eV": {"rev-vdW-DF2": -0.11, "r²SCAN+rVV10": -0.22, "optB88-vdW": -0.09, "RPBE": 0.55, "range": "0.77 eV, 318% of their mean size (0.13 eV without RPBE)", "signs": "differ, but only by RPBE's"}, "reaction_energy_eV": {"rev-vdW-DF2": -0.04, "r²SCAN+rVV10": -0.06, "optB88-vdW": -0.07, "RPBE": 0.01, "range": "0.08 eV, of values near zero (0.03 eV without RPBE)", "signs": "too near zero to tell"}, "rates": {"about": "By transition-state theory, at kT/h over the highest in free energy of the top and the two sides, with no tunnelling, diffusion or count of equivalent paths. Where two fragments meet, a constant is per site, and is to be multiplied by both coverages. The adsorbate's atoms vibrate harmonically on a rigid slab, with imaginary modes and those under 50 cm⁻¹ raised to that, which understates the entropy of what is loosely bound.", "°C": [200, 300, 400], "forward": {"rev-vdW-DF2_zero_point_change_to_the_top_eV": -0.19, "rev-vdW-DF2_prefactor_over_the_top_at_300_°C_per_s": "2.0e+12", "log10_rate_constant_per_s": {"rev-vdW-DF2": [8.3, 9.1, 9.6], "r²SCAN+rVV10": [7.6, 8.4, 9.0], "optB88-vdW": [8.1, 8.8, 9.4], "RPBE": [7.6, 8.4, 9.0], "range": [0.7, 0.7, 0.6], "range_without_RPBE": [0.7, 0.7, 0.6]}}, "backward": {"rev-vdW-DF2_zero_point_change_to_the_top_eV": -0.07, "rev-vdW-DF2_prefactor_over_the_top_at_300_°C_per_s": "1.9e+12", "log10_rate_constant_per_s": {"rev-vdW-DF2": [6.6, 7.6, 8.3], "r²SCAN+rVV10": [5.7, 6.8, 7.7], "optB88-vdW": [6.1, 7.2, 8.0], "RPBE": [6.4, 7.4, 8.2], "range": [0.9, 0.8, 0.6], "range_without_RPBE": [0.9, 0.8, 0.6]}}, "from_the_gas": {"about": "Of an ideal gas that is trapped at every collision, and then either leaves or takes this step, on 15 sites a nm².", "collisions_per_site_and_s_at_10_Pa": [14000.0, 13000.0, 12000.0], "log10_chance_per_collision": {"rev-vdW-DF2": [-0.8, -1.1, -1.3], "r²SCAN+rVV10": [-0.1, -0.4, -0.6], "optB88-vdW": [-1.0, -1.3, -1.5], "RPBE": [-7.7, -6.9, -6.2], "range": [7.6, 6.5, 5.6], "range_without_RPBE": [0.9, 0.9, 0.9]}}}, "in_rev-vdW-DF2": {"apart": {"H2O2*": "O to 1 Ir", "H*": "H to 1 Ir", "OOH*": "O to 1 Ir"}, "along_the_path": {"before": {"eV_against_the_top_on_the_structures_mesh": -0.56, "parting_O3–H4_Å": 0.99, "bonded": "O to 1 Ir"}, "top": {"eV_against_the_top_on_the_structures_mesh": 0.0, "parting_O3–H4_Å": 1.4, "bonded": "O to 1 Ir; H to 1 Ir"}, "after": {"eV_against_the_top_on_the_structures_mesh": -2.25, "parting_O3–H4_Å": 2.91, "bonded": "O to 1 Ir (×2); H to 1 Ir"}}, "at_the_top": {"bonds_to_the_slab_Å": {"O3–Ir(s)": [2.08], "H4–Ir(s)": [1.78]}, "own_bonds_Å": {"O1–H2": 0.99, "O1–O3": 1.45}, "bader_charge_e": -0.17, "bader_charges_e": {"O1": -0.51, "H2": 0.52, "O3": -0.42, "H4": 0.23}, "work_function_eV": {"clean": 5.75, "with_it": 6.0}, "d_band_centre_of_the_bonded_atoms_when_clean_eV": -2.13, "largest_move_of_a_slab_atom_Å": 0.07, "wavenumbers_cm-1": "1053i 76 106 192 229 260 421 713 787 1096 1326 3295", "structure_Å": "O1 0.00 0.00 2.92; H2 -0.18 -0.79 2.34; O3 -0.43 1.10 2.08; H4 -1.73 0.99 1.57; Ir(s) 0.09 0.99 0.07; Ir(s) -2.67 0.97 0.06"}}, "notes": ["Past the top further bonds part, to give OH* + H* + O*, so the path doesn't end at the equation's products, and any backward rate follows only from detailed balance.", "No barrier was sought between the gas and its adsorbed state."], "run_times": ["a search for a fragment's poses with the learned potential PET-MAD (100 atoms): 318 s on 16 vCPUs (AMD EPYC).", "a search for a step's saddles with the learned potential PET-MAD (100 atoms): 2,845 s on 16 vCPUs (AMD EPYC).", "rev-vdW-DF2 search for a saddle and its ends in our DFT code, with the learned potential PET-MAD choosing the steps, 2 runs (100 atoms): 640 to 4,109 s each on 16 vCPUs (AMD EPYC).", "rev-vdW-DF2 relaxation of a slab in our DFT code (96 atoms): 58 s on 16 vCPUs (AMD EPYC).", "rev-vdW-DF2 single point on a slab in our DFT code, with a search for lower electronic states, 3 runs (96 to 100 atoms): 30 to 634 s each on 16 vCPUs (AMD EPYC).", "r²SCAN+rVV10 single point on a slab in our DFT code, with a search for lower electronic states, 2 runs (96 to 100 atoms): 206 to 326 s each on 16 vCPUs (AMD EPYC).", "optB88-vdW single point on a slab in our DFT code, with a search for lower electronic states, 2 runs (96 to 100 atoms): 52 to 104 s each on 16 vCPUs (AMD EPYC).", "RPBE single point on a slab in our DFT code, with a search for lower electronic states, 2 runs (96 to 100 atoms): 39 to 64 s each on 16 vCPUs (AMD EPYC).", "searches for saddles and their ends with a learned potential, and not DFT (100 atoms): 24 s on one shared H100.", "rev-vdW-DF2 force constants of an adsorbate by finite differences in our DFT code (100 atoms): 764 s on 16 vCPUs (AMD EPYC)."]}